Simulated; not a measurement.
{"formula": "AgGa5Se4S4", "space_group": "P-42m", "property": "elastic stiffness", "method": {"name": "r²SCAN, from the stresses under strains of about 1% with the atoms relaxed, at 0 K", "program": "dft", "known_error": "In our tests of r²SCAN on semiconductors and insulators without moments, the bulk modulus was typically 6% from the measured one (167 crystals), and the shear modulus 4%, mostly too high (57)."}, "notes": ["The constants are the independent ones, in Voigt's notation, with x along a and y in the plane of a and b.", "The first three moduli are a polycrystal's, as Hill's means of Reuss's and Voigt's bounds, and they give the sound speeds and the Debye temperature. The hydrostatic bulk modulus is a single crystal's, in the limit of zero pressure. The minimum conductivity is Cahill's estimate of what vibrations alone would carry in the same solid fully disordered, at high temperature, and isn't the crystal's.", "An elastically stable crystal can still have unstable vibrations.", "The remaining notes are on the crystal's structure and ground state.", "r²SCAN puts Cu's and Ag's filled d levels too high, so such a compound's gap is typically 0.6 to 1.1 eV too narrow, and can close."], "values": {"bulk_modulus_GPa": 41.6, "shear_modulus_GPa": 20.4, "young_modulus_GPa": 52.5, "poisson_ratio": 0.29, "elastically_stable": true, "elastic_constants_GPa": {"C11": 68.0, "C12": 43.2, "C13": 27.4, "C33": 52.0, "C44": 18.7, "C66": 43.4}, "density_g_per_cm3": 4.54, "hydrostatic_bulk_modulus_GPa": 40.6, "bulk_modulus_bounds_GPa": [40.6, 42.7], "shear_modulus_bounds_GPa": [18.6, 22.2], "universal_anisotropy_index": 1.0, "bulk_over_shear_modulus": 2.04, "young_moduli_along_x_y_z_GPa": [38.1, 38.1, 38.5], "linear_compressibilities_along_x_y_z_per_TPa": [5.75, 5.75, 13.2], "longitudinal_sound_speed_km_per_s": 3.89, "transverse_sound_speed_km_per_s": 2.12, "mean_sound_speed_km_per_s": 2.36, "debye_temperature_K": 245, "minimum_lattice_thermal_conductivity_W_per_m_K": 0.55}, "structure": {"cell": {"a": 5.365, "c": 11.431}, "sites": [["Ag", "1a", 0, 0, 0], ["Ga", "1b", 0.5, 0.5, 0.5], ["Ga", "4m", 0, 0.5, 0.2694], ["Se", "4n", 0.2672, 0.2672, 0.146], ["S", "4n", 0.243, 0.243, 0.606]], "relaxed_in": "r²SCAN", "starting_structure": "a calculated one, made by putting other elements into a structure from the Materials Project or the Crystallography Open Database and relaxing it with the learned potential PET-OMat"}, "ground_state": {"method": "r²SCAN", "program": "dft", "energy_above_hull_meV_per_atom": 13, "magnetic_order": "none"}, "run_times": {"this_property": ["r²SCAN relaxation in a fixed cell for the elastic constants, 5 runs (14 atoms, 192 k-points): from 19 s (3 steps) to 61 s (5 steps) on 16 vCPUs (AMD EPYC), summing to 3.5 min.", "r²SCAN single point for the elastic constants (14 atoms, 192 k-points): 32 s on 4 vCPUs (AMD EPYC).", "Together these used 58 vCPU-minutes."]}}